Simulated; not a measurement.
{"formula": "CaMg3Bi3", "space_group": "R-3", "property": "relaxed structure and formation energy", "method": {"name": "r²SCAN+rVV10", "program": "our DFT code"}, "notes": ["The hull is built from a list of measured and predicted phases of these elements, in the same method. Most of those were relaxed by a learned potential and then loosely by DFT, which in a few left the potential's cell as it was.", "Without spin–orbit coupling, which lowers free atoms of Tl, Pb, Bi and Po, the cohesive energy is too high.", "The states at the Fermi level are averaged over about 0.1 eV.", "The formation energy is relative to fcc Ca, hcp Mg and rhombohedral Bi.", "Our list of phases has no other structure of this formula, so none was compared."], "structure": {"cell": {"a": 8.201, "c": 22.404}, "sites": [["Ca", "6c", 0, 0, 0.1662], ["Mg", "18f", -0.0003, 0.336, 0.3773], ["Bi", "18f", -0.0008, 0.3268, 0.5772]], "relaxed_in": "r²SCAN+rVV10", "before_relaxation": {"source": "a calculated one from the Alexandria database", "space_group": "R-3", "cell": {"a": 8.284, "c": 22.601}, "sites": [["Ca", "6c", 0, 0, 0.1663], ["Mg", "18f", 0.0015, 0.3444, 0.3766], ["Bi", "18f", 0.0003, 0.3208, 0.5754]]}}, "values": {"formation_energy_eV_per_atom": -0.465, "energy_above_hull_meV_per_atom": 107, "cohesive_energy_eV_per_atom": 2.65, "band_gap_eV": 0.0, "states_at_fermi_level_per_eV_per_atom": 0.49, "unenhanced_sommerfeld_coefficient_mJ_per_K2_per_mol_of_atoms": 1.16, "density_g_per_cm3": 5.65, "volume_Å3_per_atom": 31.07, "magnetic_order": "none", "formation_energy_with_spin_orbit_eV_per_atom": -0.48, "band_gap_with_spin_orbit_eV": 0.0, "states_at_fermi_level_with_spin_orbit_per_eV_per_atom": 0.31, "dimensions_of_bonding": 3, "is_polar": false, "nearest_neighbours_Å": {"Mg–Bi": 2.9, "Ca–Bi": 3.25}, "neighbours": {"Ca": "6 Bi (3 at 3.25 and 3 at 3.26 Å) and 6 Mg (3 at 3.86 and 3 at 3.88 Å)", "Mg": "4 Bi at 2.90 to 2.99 Å, 3 Mg (2 at 3.36 and 1 at 3.39 Å) and 2 Ca at 3.86 and 3.88 Å", "Bi": "4 Mg at 2.90 to 2.99 Å and 2 Ca at 3.25 and 3.26 Å"}, "lowest_mixture_of_other_formulas": [{"formula": "CaMg2Bi2", "space_group": "P-3m1", "share_of_atoms": 0.714, "formation_energy_eV_per_atom": -0.698, "structure_is_from": "the Materials Project"}, {"formula": "Mg3Bi2", "space_group": "P-3m1", "share_of_atoms": 0.238, "formation_energy_eV_per_atom": -0.31, "structure_is_from": "the Materials Project"}, {"formula": "Bi", "share_of_atoms": 0.048}], "energy_above_that_mixture_meV_per_atom": 107}, "notes_on_the_results": {"notes": ["DFT reaches this structure both by itself and after a learned potential has taken the relaxation's first steps. No distortion of lower symmetry was looked for, except any that an order of spins or orbitals brings, so the crystal may be unstable against one.", "The values with spin–orbit coupling rest on a further run, with no atom moved. All the others leave it out. In our tests on six compounds, our DFT code and VASP differed by 0.01 eV per atom on average in the coupling's effect on the formation energy. The coupling's change in the states at the Fermi level is only rough, above all near a band's edge, since its tetrahedra aren't corrected for the bands' curvature.", "No moments survive from a start with parallel spins."], "on_the_method": {"known_error": "On compounds with a large volume per atom in our tests, it missed measured formation enthalpies by 0.06 eV per atom and volumes by 1.7% on average. Its competing phases and elements may have used any of our builds. Put on one zero, their energies agreed within 0.13 meV per atom in nine of ten, but about one magnetic run in fifty ended in another state."}}, "run_times": {"relaxation_and_ground_state": ["The learned potential PET-MAD, first guess at the structure, which DFT may not use (14 atoms): 16 s on 4 vCPUs (AMD EPYC).", "Our DFT code, r²SCAN+rVV10 single point, 2 runs (14 atoms, 25 k-points, spin-polarised): 22 to 24 s each on 4 vCPUs (Intel Xeon).", "Our DFT code, r²SCAN+rVV10 single point, 3 runs (14 atoms): from 5 s (98 k-points, light settings) to 9 s (6×6×6 k-mesh) on 16 vCPUs (AMD EPYC), summing to 21 s.", "Our DFT code, r²SCAN+rVV10 relaxation, 2 runs (14 atoms): 6 s (50 k-points, 3 steps) and 11 s (98 k-points, 5 steps) on 16 vCPUs (AMD EPYC).", "Our DFT code, r²SCAN+rVV10 single point with band energies (14 atoms, 100 k-points, bands at 90 k-points): 13 s on 16 vCPUs (AMD EPYC).", "Our DFT code, r²SCAN+rVV10 single point with density of states (14 atoms, 4×4×4 k-mesh, 8×8×8 k-mesh for the density of states): 15 s on 16 vCPUs (AMD EPYC).", "Our DFT code, r²SCAN+rVV10+SOC single point with density of states (14 atoms, 4×4×4 k-mesh, 8×8×8 k-mesh for the density of states): 82 s on 16 vCPUs (Intel Xeon).", "Together these used 44 vCPU-minutes."]}}